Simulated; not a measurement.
{"formula": "RhF5", "space_group": "C2/c", "property": "electric field gradients and quadrupole couplings", "method": {"name": "r²SCAN+rVV10", "program": "dft", "known_error": "In our tests on 74 crystals, none a known magnet or with a U, 83 quadrupole couplings lay typically 10% from the measured ones, but small ones can be far off, and in four salts with nearly degenerate d orbitals Fe's Mössbauer splittings were mostly 1.6 to 3 times too large."}, "notes": ["The gradients are for atoms at rest. Vzz is the tensor's principal value of largest size. A site's number counts its element's sites in the structure's order.", "The gradients are those of the magnetic state, whose order, uneven filling of the orbitals or slight distortion can give a site a gradient or an asymmetry that the structure's symmetry forbids. Where it makes a site's atoms differ, the largest is given.", "The remaining notes are on the crystal's structure and ground state.", "Without a U, the gap in r²SCAN+rVV10 of a compound with moments on an open d shell can be several times too narrow.", "r²SCAN+rVV10 can choose the wrong magnetic order, or give one to a crystal that really has none."], "caution": "The crystal's structure or ground state is in some doubt; see the notes after the results.", "values": {"sites": {"Rh": {"Vzz_1e21_V_per_m2": -19.7, "asymmetry": 0.04}, "F1": {"Vzz_1e21_V_per_m2": 19.3, "asymmetry": 0.56, "Vzz_axis": "along c"}, "F2": {"Vzz_1e21_V_per_m2": 17.5, "asymmetry": 0.23, "Vzz_axis": "towards a neighbouring Rh"}, "F3": {"Vzz_1e21_V_per_m2": 15.4, "asymmetry": 0.29, "Vzz_axis": "towards a neighbouring Rh"}}}, "structure": {"cell": {"a": 9.41, "b": 4.805, "c": 7.092, "beta": 112.27}, "sites": [["Rh", "4a", 0, 0, 0], ["F", "4e", 0, 0.1729, 0.25], ["F", "8f", 0.0952, 0.3147, 0.9537], ["F", "8f", 0.1911, 0.1445, 0.6386]], "relaxed_in": "r²SCAN+rVV10", "starting_structure": "a calculated one from the Alexandria database"}, "ground_state": {"method": "r²SCAN+rVV10", "program": "dft", "energy_above_hull_meV_per_atom": 39, "magnetic_order": "antiferromagnetic"}, "notes_on_the_results": {"notes": ["By Löwdin's projections, F1's p orbital along the axis of Vzz holds 1.65 electrons, and the two across it 1.90 each on average; F2's p orbital along the axis of Vzz holds 1.65 electrons, and the two across it 1.89 each on average; F3's p orbital along the axis of Vzz holds 1.66 electrons, and the two across it 1.86 each on average. These counts move charge from anions to cations, so they compare only between sites with like neighbours, and to about 0.03 electron. In our tests such counts followed large changes of a gradient, but not always those of about 10%.", "The remaining notes are on the crystal's structure and ground state.", "The crystal lies 39 meV per atom above another structure of this formula, a measured one (COD 4343680) in space group P2_1/c.", "The ground state leaves out spin–orbit coupling, which is strong on Rh, and can change or remove the moments, and with them the order and any gap."]}, "run_times": {"this_property": ["r²SCAN+rVV10 single point with electric field gradients (24 atoms, 300 k-points, spin-polarised): 40 s on 16 vCPUs (AMD EPYC).", "r²SCAN+rVV10 single point (24 atoms, 300 k-points, spin-polarised): 52 s on 16 vCPUs (AMD EPYC).", "Together these used 25 vCPU-minutes."]}}